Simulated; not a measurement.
{"formula": "CaCl2·4H2O", "space_group": "P-1", "property": "relaxed structure and formation energy", "method": {"name": "r²SCAN+rVV10", "program": "dft", "known_error": "On molecular and organic crystals with hydrogen in our tests, none with a Hubbard U, it put 14 formation energies 0.1 eV per atom below their measured enthalpies, and made volumes 5% too small, on average. Its competing phases and elements may have used any of our builds. Put on one zero, their energies agreed within 0.13 meV per atom in nine of ten, but about one magnetic run in fifty ended in another state."}, "notes": ["The hull is built from a list of measured and predicted phases of these elements, in the same method. Most of those were relaxed by a learned potential and then loosely by DFT, which in a few left the potential's cell as it was.", "The formation energy leaves out zero-point energy, which matters with so much hydrogen.", "A label such as O1 counts that element's sites, in the structure's order.", "The formation energy is relative to fcc Ca, O₂ molecules, H₂ molecules and Cl₂ molecules.", "The gap in r²SCAN+rVV10 is typically 20 to 30% too narrow, by our tests."], "values": {"formation_energy_eV_per_atom": -1.446, "energy_above_hull_meV_per_atom": 0, "cohesive_energy_eV_per_atom": 3.77, "band_gap_eV": 5.87, "gap_is_direct": true, "least_direct_gap_eV": 5.87, "density_g_per_cm3": 1.96, "volume_Å3_per_atom": 10.34, "magnetic_order": "none", "dimensions_of_bonding": 1, "is_polar": false, "nearest_neighbours_Å": {"O–H": 0.98, "H–Cl": 2.14, "Ca–O": 2.34}, "neighbours": {"Ca": "5 O at 2.34 to 2.70 Å and 3 Cl (1 at 2.83, 1 at 2.85 and 1 at 2.95 Å)", "O1": "2 H at 0.98 Å (103° apart) and 2 Ca at 2.49 and 2.70 Å (Ca–O–Ca 115°)", "O2, O3 and O4": "2 H at 0.98 to 0.99 Å (104 to 106° apart) and 1 Ca at 2.34 to 2.46 Å", "H1 and H3": "1 O at 0.98 Å, facing 1 Cl at 2.29 to 2.35 Å (O–H···Cl 156 to 173°)", "H2": "1 O at 0.98 Å, facing 1 O at 2.03 Å (O–H···O 153°)", "H4, H5, H6 and H7": "1 O at 0.98 Å, facing 1 Cl at 2.14 to 2.17 Å (O–H···Cl 167 to 174°)", "H8": "1 O at 0.99 Å, facing 1 O at 1.75 Å (O–H···O 175°)", "Cl1": "1 H at 2.16 Å (bonded to another atom) and 2 Ca at 2.83 and 2.95 Å (Ca–Cl–Ca 100°)", "Cl2": "3 H (1 at 2.14, 1 at 2.16 and 1 at 2.17 Å) (bonded to other atoms) and 1 Ca at 2.85 Å"}, "lowest_mixture_of_other_formulas": [{"formula": "CaCl2·6H2O", "space_group": "P321", "share_of_atoms": 0.7, "formation_energy_eV_per_atom": -1.34, "structure_is_from": "the Materials Project"}, {"formula": "CaCl2·2H2O", "space_group": "C2/c", "share_of_atoms": 0.3, "formation_energy_eV_per_atom": -1.683, "structure_is_by_analogy": true}], "energy_above_that_mixture_meV_per_atom": -3}, "measured": ["Measured: density 1.83 g/cm³ (triclinic).", "Measured: density 1.83 g/cm³ (298 K).", "Measured: formation enthalpy -1.388 eV/atom (single crystal, 298 K).", "Measured: formation enthalpy -480.2 kcal/mol for CaCl2(H2O)4 (single crystal, 298 K).", "Measured: formation enthalpy -480.3 kcal/mol for CaCl2(H2O)4 (298 K).", "Measured: volume 11.03 Å³/atom (diffraction)."], "structure": {"cell": {"a": 6.229, "b": 6.529, "c": 8.24, "alpha": 93.65, "beta": 96.1, "gamma": 110.53}, "sites": [["Ca", "2i", 0.0049, 0.3813, 0.2453], ["O", "2i", 0.1824, 0.6858, 0.4724], ["O", "2i", 0.2576, 0.2626, 0.0821], ["O", "2i", 0.239, 0.9876, 0.7739], ["O", "2i", 0.3013, 0.482, 0.7811], ["H", "2i", 0.185, 0.8251, 0.4346], ["H", "2i", 0.241, 0.2876, 0.9667], ["H", "2i", 0.2373, 0.1073, 0.083], ["H", "2i", 0.2374, 0.0558, 0.672], ["H", "2i", 0.3219, 0.4093, 0.6797], ["H", "2i", 0.3472, 0.7116, 0.5028], ["H", "2i", 0.4007, 0.0498, 0.8247], ["H", "2i", 0.4574, 0.5807, 0.8312], ["Cl", "2i", 0.2382, 0.7572, 0.093], ["Cl", "2i", 0.284, 0.2084, 0.4502]], "relaxed_in": "r²SCAN+rVV10", "before_relaxation": {"source": "a calculated one from the Materials Project", "space_group": "P-1", "cell": {"a": 6.427, "b": 6.516, "c": 8.592, "alpha": 92.39, "beta": 97.86, "gamma": 110.41}, "sites": [["Ca", "2i", 0.0116, 0.377, 0.244], ["O", "2i", 0.1869, 0.6817, 0.4542], ["O", "2i", 0.2605, 0.2553, 0.0911], ["O", "2i", 0.2695, 0.9706, 0.7651], ["O", "2i", 0.2867, 0.4772, 0.7784], ["H", "2i", 0.1886, 0.8261, 0.423], ["H", "2i", 0.2314, 0.277, 0.9785], ["H", "2i", 0.243, 0.0981, 0.096], ["H", "2i", 0.298, 0.0375, 0.6651], ["H", "2i", 0.2982, 0.3995, 0.6807], ["H", "2i", 0.3484, 0.7066, 0.49], ["H", "2i", 0.4068, 0.0462, 0.8412], ["H", "2i", 0.4415, 0.5778, 0.8229], ["Cl", "2i", 0.2287, 0.7576, 0.0791], ["Cl", "2i", 0.2958, 0.2094, 0.4547]]}}, "notes_on_the_results": {"notes": ["DFT reaches this structure both by itself and after a learned potential has taken the relaxation's first steps. No distortion of lower symmetry was looked for, except any that an order of spins or orbitals brings, so the crystal may be unstable against one.", "Through its 5 O and 3 Cl, Ca shares edges with 2 Ca.", "The strongest bonds, judged by their lengths, form chains, and the shortest contact between those is O–H at 1.75 Å. Between atoms other than H it is O–O at 2.74 Å.", "The CaCl₂·2H₂O in the mixture lies 18 meV per atom below a measured form, which is in space group Pbcn (COD 1001835).", "Another structure of this formula, in space group P2_1/c, lies 13 meV per atom above the crystal.", "No moments survive from a start with parallel spins.", "The band gap is direct, at Γ."]}, "run_times": {"relaxation_and_ground_state": ["The learned potential PET-MAD, first guess at the structure, which DFT may not use (30 atoms): 20 s on 4 vCPUs (AMD EPYC).", "r²SCAN+rVV10 single point, 2 runs (30 atoms, 36 k-points, spin-polarised): 15 to 19 s each on 16 vCPUs (Intel Xeon).", "r²SCAN+rVV10 relaxation, 4 runs (30 atoms): from 12 s (24 k-points, 4 steps) to 27 s (120 k-points, 2 steps) on 16 vCPUs (Intel Xeon), summing to 74 s.", "r²SCAN+rVV10 single point with band energies, 2 runs (30 atoms, 40 k-points): 16 s (bands at 15 k-points) and 22 s (bands at 144 k-points) on 16 vCPUs (Intel Xeon).", "Together these used 40 vCPU-minutes."]}}